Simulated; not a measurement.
{"formula": "Zr3InN", "space_group": "Cmcm", "property": "orbital make-up of the electronic states", "method": {"name": "r²SCAN, with Löwdin's projections of the states", "program": "our DFT code", "known_error": "In our tests on 61 crystals, our DFT code and VASP agreed within 0.05 eV on a centre and 1 point on a share nine times in ten, but another choice of orbitals often changes a share by 10 to 60% of itself, and typically moves a centre by 0.1 eV, or by 0.3 for an early metal's d and 0.7 for a metal's p."}, "notes": ["Our DFT code projects the states on free atoms' orbitals, made orthogonal by Löwdin's method, and our own script averages over energy, so counts and shares are approximate.", "A shell's centre is the mean energy of the middle 80% of its filled states, over all its element's atoms, and its marks are the means around their 10% and 90% points. Its count includes its share of the bonds, so a formally empty shell has one too.", "What a shell has below the lowest energy that is counted, as in the 2s bands of N, O and F, is left out, so its count can be short.", "Energies are from the Fermi level, and states are counted down to −12 eV, or −17 for In 5s. A shell may have gaps between its marks, so its centre is a mean and needn't be a level. Weight in a distant band can pull a mark far out, and the centre too.", "Densities of states are of both spins, and are converged to about 5%, except beside narrow peaks and in dips. Those at the Fermi level are averaged over about 0.1 eV, so beside a steep edge they take in its tail.", "The rest of the states lies in shells that aren't named, such as most elements' outer s, or in no orbital, as between the atoms. Most metals' empty p shells aren't projected on, so their neighbours' counts and shares take in part of that weight.", "These states are calculated without spin–orbit coupling, which would split In 5p."], "caution": "The crystal's structure or ground state is in some doubt; see the notes after the results.", "structure": {"cell": {"a": 3.383, "b": 11.928, "c": 9.188}, "sites": [["Zr", "4c", 0, 0.0367, 0.25], ["Zr", "8f", 0, 0.379, 0.0372], ["In", "4c", 0, 0.7475, 0.25], ["N", "4a", 0, 0, 0]], "relaxed_in": "r²SCAN", "starting_structure": "a calculated one, made by putting other elements into a structure from the Materials Project or the Crystallography Open Database and relaxing it with the learned potential PET-OMat"}, "values": {"filled_shells": {"Zr 4d": {"electrons_per_atom": 2.8, "centre_eV": -2.04, "lower_mark_eV": -5.4, "upper_mark_eV": -0.3}, "In 5s": {"electrons_per_atom": 1.1, "centre_eV": -6.07, "lower_mark_eV": -7.4, "upper_mark_eV": -3.5}, "In 5p": {"electrons_per_atom": 2.5, "centre_eV": -2.13, "lower_mark_eV": -4.7, "upper_mark_eV": -0.8}, "N 2p": {"electrons_per_atom": 4.0, "centre_eV": -4.96, "lower_mark_eV": -5.8, "upper_mark_eV": -3.7}}, "states_at_the_fermi_level_per_eV_per_atom": 0.48, "mean_states_per_eV_per_atom_in_ranges_from_the_fermi_level": {"−1.5 to 0 eV": 0.68, "−0.3 to 0 eV": 0.59, "0 to 0.3 eV": 0.44, "0 to 1.5 eV": 0.55}, "shares_at_the_fermi_level_percent": {"Zr 4d": 85, "In 5p": 8, "N 2p": 2, "In 5s": 1, "the rest": 5}, "states_at_the_fermi_level_per_eV_per_atom_of_its_element": {"Zr 4d": 0.68, "In 5s": 0.015, "In 5p": 0.19, "N 2p": 0.04}}, "ground_state": {"method": "r²SCAN", "program": "our DFT code", "energy_above_hull_meV_per_atom": 0, "magnetic_order": "none"}, "notes_on_the_results": {"notes": ["Within 1.5 eV of the Fermi level the density of states, per eV and atom and averaged over about 0.1 eV, is highest (0.94) at the lower end of that range. Within 1.5 eV of the Fermi level it is lowest (0.42) at +0.20 eV.", "The remaining notes are on the crystal's structure and ground state.", "Learned potentials relaxed some other structures of this formula and put them higher, and DFT didn't calculate them, so one may still be lower."]}, "run_times": {"this_property": ["Our DFT code, r²SCAN single point with density of states (10 atoms, 484 k-points, 2,800-point k-mesh for the density of states): 42 s on 16 vCPUs (AMD EPYC)."]}}